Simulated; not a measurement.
{"formula": "ZnGa2Se4", "space_group": "P-42m", "property": "elastic stiffness", "method": {"name": "r²SCAN, from the stresses under strains of about 1% with the atoms relaxed, at 0 K", "program": "dft", "known_error": "In our tests of r²SCAN on semiconductors and insulators without moments, the bulk modulus was typically 6% from the measured one (167 crystals), and the shear modulus 4%, mostly too high (57)."}, "notes": ["The constants are the independent ones, in Voigt's notation, with x along a and y in the plane of a and b.", "The first three moduli are a polycrystal's, as Hill's means of Reuss's and Voigt's bounds, and they give the sound speeds and the Debye temperature. The hydrostatic bulk modulus is a single crystal's, in the limit of zero pressure. The minimum conductivity is Cahill's estimate of what vibrations alone would carry in the same solid fully disordered, at high temperature, and isn't the crystal's.", "An elastically stable crystal can still have unstable vibrations.", "The remaining notes are on the crystal's structure and ground state.", "The gap in r²SCAN is typically 20 to 30% too narrow, by our tests."], "caution": "The crystal's structure or ground state is in some doubt; see the notes after the results.", "values": {"bulk_modulus_GPa": 49.5, "shear_modulus_GPa": 29.5, "young_modulus_GPa": 73.9, "poisson_ratio": 0.25, "elastically_stable": true, "elastic_constants_GPa": {"C11": 75.6, "C12": 44.4, "C13": 33.8, "C33": 71.5, "C44": 37.7, "C66": 48.0}, "density_g_per_cm3": 5.14, "hydrostatic_bulk_modulus_GPa": 49.3, "bulk_modulus_bounds_GPa": [49.3, 49.6], "shear_modulus_bounds_GPa": [27.0, 32.1], "universal_anisotropy_index": 0.94, "bulk_over_shear_modulus": 1.67, "young_moduli_along_x_y_z_GPa": [46.1, 46.1, 52.5], "linear_compressibilities_along_x_y_z_per_TPa": [5.99, 5.99, 8.32], "longitudinal_sound_speed_km_per_s": 4.16, "transverse_sound_speed_km_per_s": 2.4, "mean_sound_speed_km_per_s": 2.66, "debye_temperature_K": 275, "minimum_lattice_thermal_conductivity_W_per_m_K": 0.6}, "measured": ["Measured on ZnGa2Se4 (defect stannite, I-42m): bulk modulus 47 GPa (powder, 300 K, high-pressure X-ray diffraction).", "Measured on ZnGa2Se4 (tetragonal): density 5.13 g/cm³ (directly measured).", "Measured on ZnGa2Se4 (defect chalcopyrite, I-4): density 5.21 g/cm³ (structure uncertain).", "Measured on ZnGa2Se4 (phase not stated): density 5.21 g/cm³ (defect chalcopyrite structure uncertain)."], "structure": {"cell": {"a": 5.463, "c": 5.635}, "sites": [["Zn", "1a", 0, 0, 0], ["Ga", "2f", 0.5, 0, 0.5], ["Se", "4n", 0.2659, 0.2659, 0.2394]], "relaxed_in": "r²SCAN", "starting_structure": "a calculated one from the Alexandria database"}, "ground_state": {"method": "r²SCAN", "program": "dft", "energy_above_hull_meV_per_atom": 9, "magnetic_order": "none"}, "notes_on_the_results": {"notes": ["The remaining notes are on the crystal's structure and ground state.", "The crystal lies 9 meV per atom above another structure of this formula, one from the Materials Project in space group I-4."]}, "run_times": {"this_property": ["r²SCAN relaxation in a fixed cell for the elastic constants, 4 runs (7 atoms, 108 k-points, 4 steps): 25 to 32 s each on 4 vCPUs (AMD EPYC), summing to 1.9 min."]}}